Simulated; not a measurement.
{"formula": "ScPdGa", "space_group": "Pnma", "property": "surface energy and work function", "of": {"face": "(1 0 0)", "termination": "Sc, with Ga at 1.21 Å beneath it as cut"}, "method": {"name": "r²SCAN on a slab", "program": "dft", "known_error": "In our r²SCAN tests, work functions were 0.2 eV too low on average and up to 0.7 (37 faces of 16 crystals), and five elements' mean surface energies within 21% of measurement; compounds' are untested."}, "notes": ["The surface stress is rough: in our test on one face of a metal, it went from 0.8 to 1.9 N/m with the mesh and the thickness.", "The cut parts a slightly buckled plane of atoms, and a face that ends in the whole plane can have very different values.", "The cut breaks 18.2 Sc–Ga (2.96 to 2.97 Å), 18.2 Sc–Pd (2.97 to 3.17 Å), 6.1 Pd–Ga (2.71 Å) and 6.1 Sc–Sc (3.18 Å) bonds per nm², for the two new faces together.", "The slab is bare and stoichiometric. A learned potential (PET-OMat) chose its cut and starting positions, from which r²SCAN relaxed it. A reconstruction may have been missed, and no other thickness was tried."], "caution": "The crystal's structure or ground state is in some doubt; see the notes after the results.", "structure": {"cell": {"a": 6.279, "b": 4.373, "c": 7.534}, "sites": [["Sc", "4c", -0.0088, 0.25, 0.2172], ["Pd", "4c", 0.23, 0.25, 0.5877], ["Ga", "4c", 0.299, 0.25, 0.9189]], "relaxed_in": "r²SCAN", "starting_structure": "a calculated one from the Materials Project", "slab": {"atoms": 24, "thickness_A": 12.6, "surface_cell": {"a": 4.37, "b": 7.53, "gamma": 90.0}}}, "values": {"surface_energy_J_per_m2": 1.48, "work_function_eV": 2.92, "tensile_surface_stress_averaged_over_directions_N_per_m": 0.8, "outer_atoms_move_out_from_slab_middle_A": {"Sc": -0.29}}, "ground_state": {"method": "r²SCAN", "program": "dft", "energy_above_hull_meV_per_atom": 0, "magnetic_order": "none"}, "notes_on_the_results": {"notes": ["Another cut of this face gives 1.47 J/m², as the mean of its two sides.", "Another cut of this face gives 1.48 J/m², as the mean of its two sides.", "The remaining notes are on the crystal's structure and ground state.", "Learned potentials relaxed some other structures of this formula and put them higher, and DFT didn't calculate them, so one may still be lower."]}, "run_times": {"this_property": ["The learned potential PET-OMat, first guess at the structure, which DFT may not use (12 atoms): 7 s on 4 vCPUs (Intel Xeon).", "The learned potential PET-OMat, screening and relaxations of candidate slabs, 4 runs (at most 112 atoms): from 52 s (1 face) to 5.4 min (13 faces) on 16 vCPUs (AMD EPYC), summing to 8.4 min.", "r²SCAN relaxation in a fixed cell, 2 runs (36 atoms, 36 k-points, cell with vacuum): 4 s (5 steps) and 5 s (7 steps) on one H100 GPU.", "r²SCAN relaxation in a fixed cell (24 atoms, 45 k-points, cell with vacuum, 4 steps): 3.2 min on 4 vCPUs (Intel Xeon 6975P-C).", "r²SCAN single point, 5 runs: from 70 s (12 atoms, 1,092 k-points) to 10 min (36 atoms, 78 k-points, cell with vacuum) on 4 vCPUs, summing to 20 min.", "r²SCAN relaxation in a fixed cell, 3 runs (cell with vacuum): from 27 s (24 atoms, 45 k-points, 5 steps) to 3.6 min (48 atoms, 27 k-points, 5 steps) on 16 vCPUs, summing to 5.1 min.", "r²SCAN single point, 5 runs: from 16 s (12 atoms, 1,053 k-points) to 2.4 min (48 atoms, 52 k-points, cell with vacuum) on 16 vCPUs, summing to 4.6 min.", "Together these used 6.3 vCPU-hours and 9 s of an H100.", "These runs were for 6 cuts of its faces together."]}}